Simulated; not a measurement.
{"formula": "SrTi2F11", "space_group": "P-1", "property": "band gap", "method": {"name": "HSE06, without phonons or spin–orbit coupling", "program": "dft", "known_error": "We have no test on such magnets, and in our tests on 44 magnetic insulators of 3d metals HSE06 missed the measured gap by 0.7 eV on average."}, "notes": ["Whether the gap is direct is judged in the zone of the magnetic cell, which is 4 times as large as the crystal's primitive cell and folds its bands.", "The remaining notes are on the crystal's structure and ground state.", "r²SCAN can choose the wrong magnetic order, or give one to a crystal that really has none."], "caution": "The crystal's structure or ground state is in some doubt; see the notes after the results.", "structure": {"cell": {"a": 7.913, "b": 8.094, "c": 8.189, "alpha": 99.92, "beta": 114.27, "gamma": 112.61}, "sites": [["Sr", "2i", 0.4874, 0.2256, 0.7593], ["Ti", "2i", 0.0175, 0.8473, 0.1635], ["Ti", "2i", 0.3127, 0.6198, 0.6314], ["F", "1a", 0, 0, 0], ["F", "1g", 0, 0.5, 0.5], ["F", "2i", 0.0276, 0.3493, 0.7608], ["F", "2i", 0.1601, 0.092, 0.7807], ["F", "2i", 0.1831, 0.7955, 0.0791], ["F", "2i", 0.2551, 0.0255, 0.3978], ["F", "2i", 0.263, 0.3849, 0.0766], ["F", "2i", 0.2776, 0.3756, 0.5955], ["F", "2i", 0.3241, 0.6247, 0.4122], ["F", "2i", 0.3558, 0.8692, 0.6839], ["F", "2i", 0.3821, 0.2926, 0.2744], ["F", "2i", 0.3927, 0.67, 0.8881]], "relaxed_in": "r²SCAN", "starting_structure": "a calculated one from the Alexandria database"}, "values": {"band_gap_eV": 3.51, "gap_type": "direct", "least_direct_gap_eV": 3.51, "sizes_of_the_largest_moments_within_atomic_spheres_μB": {"F": 0.48}}, "ground_state": {"method": "r²SCAN", "program": "dft", "energy_above_hull_meV_per_atom": 49, "band_gap_eV": 1.9, "magnetic_order": "antiferromagnetic", "kind_of_order_is_decided_in_this_method": false}, "notes_on_the_results": {"notes": ["The remaining notes are on the crystal's structure and ground state.", "The crystal's relaxation began in space group I4/mcm with 28 atoms in the primitive cell, and didn't keep that symmetry.", "Against the structure on which the magnetic orders were first compared, the lowest one's relaxation strains the crystal by up to 4.5% and shifts atoms by up to 0.99 Å.", "Relaxed from the crystal's structure, a start with parallel spins ends as low or lower, so the magnetic order is in doubt."]}, "run_times": {"this_property": ["HSE06 single point with band energies (112 atoms, 4 k-points, bands at 3 k-points, spin-polarised): 4.5 min on 32 vCPUs (AMD EPYC)."]}}